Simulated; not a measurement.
{"series": "Guests put into the same voids of amorphous TaN, in which only the guest changes", "guest": "B", "host": "amorphous TaN", "what": "One extra B atom, put in turn into each cell's roomiest void and the roomiest that lies 4.5 Å or more from that, and the lowest way that was found out of the place in which it comes to rest. That can be the site of a host atom, which it has pushed away. These are single hops, often uphill or with neighbours moving too, and not a path across the film.", "method": "Plane-wave PAW DFT in our DFT code, in neutral cells at the host's own lattice, with a Gaussian smearing of 0.1 eV and no vibrational terms. r²SCAN relaxed the atoms to about 0.025 eV/Å, and ran climbing-image elastic bands to 0.06, at the one k-point (¼, ¼, ¼) and without the program's default test that a top has only one unstable direction. Its energies are single points with a search for lower electronic states, on a shifted 2×2×2 mesh, with a smooth cutoff centred on 510 eV, and are extrapolated to no smearing. PBEsol and RPBE have the same structures, scaled to the host's volume in that functional, with no relaxation or search of their own, so a very low barrier can come out negative. They start from r²SCAN's state, or for a foreign guest from V to Ni afresh, with a moment on it.", "search": "The learned potential PET-MAD-S 1.6 let the guest fall, up to six times, to any lower state that it found within 2 Å or behind a barrier under 0.3 eV. It then pulled it in up to 16 directions until it rested in a well 2 Å or more away, and relaxed up to six of those paths. r²SCAN ran up to four of the lowest. From r²SCAN's start, another learned potential then made bands to up to 32 points around the guest, and r²SCAN ran up to three of the lowest. Where r²SCAN met a lower start, both searches proposed again from there, for up to six rounds in all. r²SCAN's lowest band from the last start that moves the guest 1.8 Å or more is given, with any that ends in a well preferred.", "definitions": "The solution energy is the cell's with the guest, less the host's and that of an atom of the guest's element. Where the host relaxed to a lower state once the guest was taken out, that state is the reference (host_settled_by_eV). The barrier is the path's top over its start, and the top over the element is the sum of those two. Any settling of the glass along the path counts in its top and end. An element's reference is its crystal, relaxed in each functional: α-rhombohedral B. A rate is (kT/h) exp(−barrier/kT), with that prefactor assumed, for a guest that is already at the start. It ignores the hop back, and so is no rate of diffusion. Neighbours lie within 0.45 Å of the sum of the two covalent radii. Charges and volumes are Bader's, and are null where the program warned of unstable basins at or beside the guest, and for Be, whose charges proved erratic. Moments are Hirshfeld's, and in a host that is otherwise no magnet a small one on the cell alone may be an artefact. atoms_near lists those within 3.6 Å of the guest, by their x, y and z from it in Å. band is at the one k-point, and gives each image's distance of the guest from its start in Å, and its energy in eV. Of the other bands, an unfinished one was usually stopped as too high, so its top is no saddle, and one to no well ends under 0.05 eV below its top. band's_warnings are the program's own codes. estimated_change_at_a_relaxed_volume_eV comes from the pressures and the bulk modulus, and isn't included in any value.", "lab_check": "This missed its check. It rests on three loose measurements of Cu's activation energy, with a mark of 25% on average. The last probably includes the energy of solution, and our mean top over the element is 58% under it. We found no value that we could use for amorphous Ta–N, Ta–Si–N, Ti–Si–N, W–N or a carbide. In 32 scored cases in metallic glasses the same barrier was on average 53% off, and too low in all. So these single hops' barriers and rates shouldn't be taken for those of long-range diffusion. No solution energy was checked.", "known_errors": "Sites differ, so in nitrides and carbides a case's mean solution energy has a standard error of about 0.24 eV (34% of its typical size), and its mean barrier one of 0.23 eV (18%). In other hosts those are 0.16 eV (26%) and 0.18 eV (16%). A missed path leaves a barrier too high, and a missed site leaves a solution energy too high and usually its barrier too low. A settling of the glass that no run exposed counts as binding, and leaves a solution energy too low. The later rounds of the search lowered the first round's top by over 0.1 eV in 161 of 791 voids. In 5% of hops the motion across the top is chiefly the host's, so the barrier of the guest's own step may differ. In 15 cases, a search twice as hard from another seed moved 90 solution energies by a mean of 0.24 eV (31% of their mean size): 22 down and 14 up by over 0.1 eV, and at worst by 2.0. It moved 88 barriers by a mean of 0.29 eV (22% of their mean size): 22 down and 24 up by over 0.1 eV, and at worst by 2.5. It moved those 15 cases' mean barriers by a mean of 0.16 eV (12% of their mean size). Going from the one k-point to the mesh moved 1309 barriers of voids and vacancies by a mean of 0.05 eV (5% of their mean size), and a 3×3×3 mesh then moved 16 voids' barriers by a mean of 0.02 eV (1% of their mean size). VASP's r²SCAN, on the same structures, differed from 23 barriers by a mean of 0.005 eV (0.5% of their mean size). The test of a top's order left 13 voids' barriers unchanged, 12 of them in metallic glasses. Three more, in trial cells of nitrides, gave no comparison, as the repeat found a lower start. No larger cell was tried.", "the_host": {"cells": "3 periodic cells with no surface, chosen from four or five for a low energy and no strong Bragg peak, though so small a cell can be partly ordered or demixed. Learned potentials quenched them from the melt (NEP89, under 1 GPa, at about 600 K/ps; PET-MAD-S 1.6 at about 300 K/ps), with springs to keep hot anions from pairing. The learned PET-MAD-S 1.6 annealed each briefly and kept whichever of 430 or more local disturbances, swaps of unlike atoms among them, lowered it, and r²SCAN relaxed it to about zero stress. Such a glass can still settle further, and a deposited film can be more porous, less pure or crystalline.", "atoms_in_a_cell": {"N": 56, "Ta": 56}, "in_r²SCAN_without_spin": {"density_g_cm3": 13.41, "one_cell's_rough_bulk_modulus_GPa": 250, "states_at_the_Fermi_level_per_eV_and_atom": 0.26, "mean_Bader_charges_e": {"N": -1.7, "Ta": 1.7}}}, "over_the_voids": {"solution_energy_eV": {"count": 6, "mean": {"r²SCAN": 0.53, "PBEsol": 0.27, "RPBE": 0.58}, "r²SCAN's_range": [-0.07, 0.91], "r²SCAN's_standard_error": 0.17, "methods'_agreement_beyond_0.05_eV": {"on_each_member's_sign": {"agree": 4, "disagree": 2}, "on_each_pair's_order": {"agree": 12, "disagree": 0, "too_close_to_tell": 3}}}, "barrier_eV": {"count": 6, "mean": {"r²SCAN": 1.08, "PBEsol": 1.05, "RPBE": 0.99}, "r²SCAN's_range": [0.43, 1.48], "r²SCAN's_standard_error": 0.15, "methods'_agreement_beyond_0.05_eV": {"on_each_member's_sign": {"agree": 6, "disagree": 0}, "on_each_pair's_order": {"agree": 13, "disagree": 2}}}, "top_over_the_element_eV": {"count": 6, "mean": {"r²SCAN": 1.61, "PBEsol": 1.33, "RPBE": 1.57}, "r²SCAN's_range": [1.1, 2.1], "r²SCAN's_standard_error": 0.15, "methods'_agreement_beyond_0.05_eV": {"on_each_member's_sign": {"agree": 6, "disagree": 0}, "on_each_pair's_order": {"agree": 11, "disagree": 3, "too_close_to_tell": 1}}}}, "voids": [{"cell": 1, "solution_energy_eV": {"r²SCAN": 0.91, "PBEsol": 0.64, "RPBE": 0.83}, "barrier_eV": {"r²SCAN": 0.43, "PBEsol": 0.52, "RPBE": 0.31}, "top_over_the_element_eV": {"r²SCAN": 1.34, "PBEsol": 1.17, "RPBE": 1.14}, "end_over_start_eV": {"r²SCAN": 0.23, "PBEsol": 0.24, "RPBE": 0.07}, "log10_of_the_hop's_rate_per_s": {"100 °C": {"r²SCAN": 7.0, "PBEsol": 5.8, "RPBE": 8.8, "spread": 3.0}, "400 °C": {"r²SCAN": 9.9, "PBEsol": 9.2, "RPBE": 10.9, "spread": 1.7}}, "in_r²SCAN": {"start's_distance_from_the_void_Å": 1.1, "at_the_start": {"neighbours": {"N": {"count": 1, "shortest_Å": 1.54, "mean_Å": 1.54}, "Ta": {"count": 5, "shortest_Å": 2.25, "mean_Å": 2.49}}, "charge_e": -0.39, "volume_Å³": 12.3, "moment_μB": 0.0, "atoms_near": "N -1.19 -0.07 0.97; Ta -0.06 -0.08 -2.25; Ta -1.55 1.60 -0.33; Ta -1.76 -1.74 -0.43; Ta 1.65 1.98 -0.45; Ta 1.12 -2.43 -0.84; N -0.31 -2.73 0.70; Ta -1.10 -1.63 2.44; N -0.50 -2.25 -2.15; N 2.12 -1.09 -2.08; N -0.15 3.18 -0.40; N 1.20 1.63 -2.61; Ta -1.48 1.31 2.69; N -1.85 1.45 -2.43; N 2.48 -2.18 0.84; N -0.01 0.02 3.42"}, "host_atoms_displaced_over_1_Å_at_the_start": {"N": 1}, "rise_in_the_cell's_pressure_on_insertion_GPa": 0.46, "estimated_change_at_a_relaxed_volume_eV": {"solution_energy": 0.0, "barrier": -0.03}, "at_the_top": {"neighbours": {"Ta": {"count": 5, "shortest_Å": 2.2, "mean_Å": 2.33}}, "charge_e": -1.05, "volume_Å³": 13.4, "moment_μB": 0.0, "atoms_near": "N 0.42 -0.97 -1.76; Ta 0.18 2.18 0.25; Ta -1.68 0.09 -1.44; Ta 2.06 -0.63 0.57; Ta -0.45 -2.25 0.00; Ta 1.58 0.81 -2.02; N -0.40 1.86 -2.01; N 0.94 -2.10 1.69; N -2.12 -2.01 -1.25; N 1.03 2.31 2.10; N -1.85 -2.53 1.49; N 1.88 2.79 -0.91; Ta -3.11 1.60 0.49"}, "moving_most_across_the_top": "the guest", "at_the_end": {"neighbours": {"N": {"count": 1, "shortest_Å": 1.55, "mean_Å": 1.55}, "Ta": {"count": 5, "shortest_Å": 2.2, "mean_Å": 2.29}}, "charge_e": -0.53, "volume_Å³": 11.0, "moment_μB": 0.0}, "jump_Å": 2.24, "neighbours_left_behind": 3, "other_atoms_that_moved_over_1_Å": [], "band": [[0.0, 0.0], [0.3, 0.29], [0.7, 0.07], [1.2, 0.25], [1.8, 0.48], [2.1, 0.29], [2.2, 0.25]], "other_bands'_tops_eV": ["0.48", "1.21", "1.68 (unfinished)"], "moved_with_spin": false, "rise_in_the_cell's_pressure_from_start_to_top_GPa": 0.87}}, {"cell": 1, "solution_energy_eV": {"r²SCAN": 0.51, "PBEsol": 0.19, "RPBE": 0.54}, "barrier_eV": {"r²SCAN": 1.06, "PBEsol": 0.84, "RPBE": 1.0}, "top_over_the_element_eV": {"r²SCAN": 1.57, "PBEsol": 1.03, "RPBE": 1.53}, "end_over_start_eV": {"r²SCAN": 0.58, "PBEsol": 0.59, "RPBE": 0.42}, "log10_of_the_hop's_rate_per_s": {"100 °C": {"r²SCAN": -1.5, "PBEsol": 1.6, "RPBE": -0.6, "spread": 3.1}, "400 °C": {"r²SCAN": 5.2, "PBEsol": 6.9, "RPBE": 5.7, "spread": 1.7}}, "host_settled_by_eV": {"r²SCAN": 0.23}, "in_r²SCAN": {"start's_distance_from_the_void_Å": 1.6, "at_the_start": {"neighbours": {"N": {"count": 2, "shortest_Å": 1.54, "mean_Å": 1.56}, "Ta": {"count": 5, "shortest_Å": 2.31, "mean_Å": 2.45}}, "charge_e": 0.46, "volume_Å³": 6.8, "moment_μB": 0.0, "atoms_near": "N 0.82 -0.85 0.99; N -1.57 0.03 -0.23; Ta -0.91 2.10 0.33; Ta 1.55 -1.50 -0.93; Ta -0.85 -0.43 -2.18; Ta 1.96 0.99 1.38; Ta 1.45 1.55 -1.50; N 1.23 -0.09 -2.70; N -1.37 -0.13 2.85; N 0.52 2.54 1.97; Ta 0.33 -1.40 2.92; Ta -3.05 -1.53 -0.38; N 0.37 3.44 -0.83"}, "host_atoms_displaced_over_1_Å_at_the_start": {}, "rise_in_the_cell's_pressure_on_insertion_GPa": -0.13, "estimated_change_at_a_relaxed_volume_eV": {"solution_energy": 0.0, "barrier": -0.01}, "at_the_top": {"neighbours": {"N": {"count": 2, "shortest_Å": 1.48, "mean_Å": 1.72}, "Ta": {"count": 5, "shortest_Å": 2.29, "mean_Å": 2.57}}, "charge_e": 0.27, "volume_Å³": 8.6, "moment_μB": 0.0, "atoms_near": "N 1.23 0.42 0.71; N -1.33 1.33 -0.57; Ta -2.16 -0.59 -0.45; Ta 2.04 -0.32 -1.21; Ta -0.43 0.70 -2.41; Ta 0.68 -0.14 2.67; Ta -0.05 -2.69 1.01; N -1.33 -2.59 -0.61; N -1.03 1.13 2.62; Ta -0.08 -2.23 -2.32; N 1.82 -1.94 1.83; N -1.91 -0.90 -2.45; N -0.70 -1.75 2.65; Ta -0.50 3.24 -0.01; N 1.57 1.12 -2.84; Ta 2.36 2.25 1.09; N 1.81 -2.54 -1.49; Ta 3.23 -0.40 1.46"}, "moving_most_across_the_top": "the guest", "at_the_end": {"neighbours": {"N": {"count": 2, "shortest_Å": 1.53, "mean_Å": 1.61}, "Ta": {"count": 6, "shortest_Å": 2.23, "mean_Å": 2.42}}, "charge_e": 0.28, "volume_Å³": 7.7, "moment_μB": 0.0}, "jump_Å": 2.62, "neighbours_left_behind": 5, "other_atoms_that_moved_over_1_Å": ["N 2.1"], "band": [[0.0, 0.0], [0.4, 0.49], [1.0, 0.89], [1.1, 0.9], [1.3, 1.07], [1.8, 0.38], [1.8, 0.34], [1.8, 0.81], [1.8, 0.55], [2.0, 0.34], [2.6, 0.57]], "band's_warnings": ["neb_end_point"], "other_bands'_tops_eV": ["1.07", "1.13", "1.13", "1.13", "1.13", "1.13"], "moved_with_spin": false, "rise_in_the_cell's_pressure_from_start_to_top_GPa": -0.92}}, {"cell": 2, "solution_energy_eV": {"r²SCAN": 0.78, "PBEsol": 0.46, "RPBE": 0.81}, "barrier_eV": {"r²SCAN": 1.32, "PBEsol": 1.23, "RPBE": 1.09}, "top_over_the_element_eV": {"r²SCAN": 2.1, "PBEsol": 1.69, "RPBE": 1.91}, "end_over_start_eV": {"r²SCAN": 0.47, "PBEsol": 0.42, "RPBE": 0.41}, "log10_of_the_hop's_rate_per_s": {"100 °C": {"r²SCAN": -5.0, "PBEsol": -3.7, "RPBE": -1.9, "spread": 3.1}, "400 °C": {"r²SCAN": 3.3, "PBEsol": 4.0, "RPBE": 5.0, "spread": 1.7}}, "in_r²SCAN": {"start's_distance_from_the_void_Å": 1.8, "at_the_start": {"neighbours": {"N": {"count": 2, "shortest_Å": 1.42, "mean_Å": 1.45}, "Ta": {"count": 3, "shortest_Å": 2.32, "mean_Å": 2.37}}, "charge_e": 1.14, "volume_Å³": 5.1, "moment_μB": 0.0, "atoms_near": "N 0.29 1.33 -0.41; N 0.77 -1.26 0.13; Ta -1.43 -1.36 1.22; Ta -1.12 1.66 1.21; Ta -0.82 -1.51 -1.74; N -1.54 0.38 -2.37; N -0.02 -0.72 2.78; N 2.74 1.12 0.80; Ta -1.23 2.36 -1.61; N 1.01 -0.99 -2.77; Ta -3.05 0.26 -0.79; Ta 2.88 -0.95 0.89; N -1.46 -2.86 -0.31; Ta 1.66 2.76 0.30; N 3.11 -0.48 -1.25; Ta 1.91 -2.40 -1.46; Ta 0.55 -3.17 1.21; N -3.07 1.58 0.91"}, "host_atoms_displaced_over_1_Å_at_the_start": {"N": 1}, "rise_in_the_cell's_pressure_on_insertion_GPa": -0.23, "estimated_change_at_a_relaxed_volume_eV": {"solution_energy": 0.0, "barrier": -0.03}, "at_the_top": {"neighbours": {"N": {"count": 2, "shortest_Å": 1.43, "mean_Å": 1.46}, "Ta": {"count": 5, "shortest_Å": 2.19, "mean_Å": 2.59}}, "charge_e": 1.04, "volume_Å³": 5.2, "moment_μB": 0.0, "atoms_near": "N -0.71 1.00 0.74; N 0.90 -0.25 -1.15; Ta 0.39 -2.15 -0.16; Ta -2.21 -0.56 -0.56; Ta -0.66 0.55 -2.59; Ta -0.99 -1.03 2.40; Ta 2.84 0.15 -0.54; N 2.20 -1.75 0.73; Ta 1.91 -0.40 2.29; N -0.01 2.31 -1.95; Ta -1.44 2.65 -0.41; N -1.51 -1.55 -2.22; Ta -0.32 2.02 2.51; N -2.77 -1.06 1.37; N -0.14 -2.84 1.82; N 2.54 2.21 -0.70; N 0.32 0.24 3.49; Ta 1.70 -1.29 -2.89"}, "moving_most_across_the_top": "N, 1.4 Å from the guest", "at_the_end": {"neighbours": {"N": {"count": 2, "shortest_Å": 1.47, "mean_Å": 1.53}, "Ta": {"count": 6, "shortest_Å": 2.38, "mean_Å": 2.58}}, "charge_e": 0.73, "volume_Å³": 6.6, "moment_μB": 0.0}, "jump_Å": 2.24, "neighbours_left_behind": 3, "other_atoms_that_moved_over_1_Å": [], "band": [[0.0, 0.0], [0.5, 1.05], [0.6, 0.62], [0.8, 0.47], [1.5, 0.16], [1.6, 0.67], [1.6, 0.72], [1.9, 1.21], [2.2, 0.46]], "other_bands'_tops_eV": ["1.45 (unfinished)", "1.56 (unfinished)", "1.56 (unfinished)", "2.18 (unfinished)"], "moved_with_spin": false, "rise_in_the_cell's_pressure_from_start_to_top_GPa": 1.49}}, {"cell": 2, "solution_energy_eV": {"r²SCAN": -0.07, "PBEsol": -0.24, "RPBE": 0.07}, "barrier_eV": {"r²SCAN": 1.17, "PBEsol": 1.21, "RPBE": 1.2}, "top_over_the_element_eV": {"r²SCAN": 1.1, "PBEsol": 0.97, "RPBE": 1.27}, "end_over_start_eV": {"r²SCAN": 0.55, "PBEsol": 0.48, "RPBE": 0.53}, "log10_of_the_hop's_rate_per_s": {"100 °C": {"r²SCAN": -3.0, "PBEsol": -3.4, "RPBE": -3.3, "spread": 0.4}, "400 °C": {"r²SCAN": 4.4, "PBEsol": 4.1, "RPBE": 4.2, "spread": 0.3}}, "in_r²SCAN": {"start's_distance_from_the_void_Å": 3.1, "at_the_start": {"neighbours": {"N": {"count": 3, "shortest_Å": 1.43, "mean_Å": 1.49}, "Ta": {"count": 4, "shortest_Å": 2.47, "mean_Å": 2.75}}, "charge_e": 2.25, "volume_Å³": 1.9, "moment_μB": 0.0, "atoms_near": "N -0.48 -0.23 1.33; N 1.25 0.65 -0.47; N -1.02 -0.02 -1.18; Ta -2.32 0.70 0.47; N -0.76 2.38 0.24; N 0.80 -2.10 -1.29; Ta -0.13 2.02 -1.80; Ta 1.63 -0.49 -2.35; Ta 1.42 2.44 0.71; Ta -1.43 -1.83 2.39; Ta -1.28 -1.81 -2.53; Ta 3.40 0.65 -0.27; Ta 0.43 -3.51 0.14; N -3.16 -1.04 1.31"}, "host_atoms_displaced_over_1_Å_at_the_start": {"Ta": 1}, "rise_in_the_cell's_pressure_on_insertion_GPa": 0.58, "estimated_change_at_a_relaxed_volume_eV": {"solution_energy": -0.01, "barrier": 0.01}, "at_the_top": {"neighbours": {"N": {"count": 2, "shortest_Å": 1.37, "mean_Å": 1.39}, "Ta": {"count": 1, "shortest_Å": 2.81, "mean_Å": 2.81}}, "charge_e": 2.11, "volume_Å³": 3.1, "moment_μB": 0.0, "atoms_near": "N -1.15 0.02 0.74; N 0.70 0.79 -0.94; N 1.08 -1.91 0.59; N 0.06 -1.80 -1.98; N -1.82 0.32 -2.10; Ta 0.75 2.71 0.02; N -1.45 2.64 -0.47; Ta -2.89 0.94 -0.33; Ta 0.88 -0.17 -2.98; Ta 2.83 0.96 -0.96; Ta 2.35 -1.87 -1.05; N 2.40 1.81 1.08; Ta -2.18 -1.55 1.76; N -0.47 -0.91 3.05; Ta -0.28 -3.19 -0.53; Ta -1.32 1.07 2.84; Ta -0.95 2.26 -2.47; N 0.10 2.83 2.06"}, "moving_most_across_the_top": "N, 2.3 Å from the guest", "at_the_end": {"neighbours": {"N": {"count": 3, "shortest_Å": 1.44, "mean_Å": 1.5}, "Ta": {"count": 3, "shortest_Å": 2.44, "mean_Å": 2.53}}, "charge_e": 2.13, "volume_Å³": 2.5, "moment_μB": 0.0}, "jump_Å": 2.42, "neighbours_left_behind": 6, "other_atoms_that_moved_over_1_Å": ["N 1.0"], "band": [[0.0, 0.0], [0.4, 0.37], [0.8, 0.5], [1.0, 1.21], [1.3, 0.49], [1.4, 0.31], [1.5, 0.78], [1.8, 0.72], [2.2, 0.71], [2.4, 0.54]], "band's_warnings": ["neb_end_point"], "other_bands'_tops_eV": ["1.58", "2.19 (unfinished)", "2.61 (unfinished)"], "moved_with_spin": false, "rise_in_the_cell's_pressure_from_start_to_top_GPa": -0.65}}, {"cell": 3, "solution_energy_eV": {"r²SCAN": 0.15, "PBEsol": -0.25, "RPBE": 0.35}, "barrier_eV": {"r²SCAN": 1.48, "PBEsol": 1.49, "RPBE": 1.45}, "top_over_the_element_eV": {"r²SCAN": 1.63, "PBEsol": 1.25, "RPBE": 1.8}, "end_over_start_eV": {"r²SCAN": 0.62, "PBEsol": 0.88, "RPBE": 0.57}, "log10_of_the_hop's_rate_per_s": {"100 °C": {"r²SCAN": -7.2, "PBEsol": -7.3, "RPBE": -6.7, "spread": 0.6}, "400 °C": {"r²SCAN": 2.0, "PBEsol": 2.0, "RPBE": 2.3, "spread": 0.3}}, "host_settled_by_eV": {"r²SCAN": 0.29}, "in_r²SCAN": {"start's_distance_from_the_void_Å": 1.7, "at_the_start": {"neighbours": {"N": {"count": 3, "shortest_Å": 1.52, "mean_Å": 1.55}, "Ta": {"count": 5, "shortest_Å": 2.47, "mean_Å": 2.67}}, "charge_e": 1.63, "volume_Å³": 3.6, "moment_μB": 0.0, "atoms_near": "N -0.02 -1.26 -0.84; N -0.93 0.39 1.18; N 0.35 1.25 -0.86; Ta 2.39 0.45 -0.46; Ta 1.04 0.06 2.27; Ta 0.23 -0.05 -2.68; Ta -0.50 2.60 0.57; Ta 0.67 -2.82 0.69; N 2.48 -1.62 0.37; N 2.66 1.31 1.44; N -1.31 -2.73 1.31; Ta -1.66 -1.33 2.65; Ta -3.16 0.77 1.03; Ta 2.18 -2.05 -1.72; N -3.41 -0.14 -0.72; N -1.84 0.65 -2.91"}, "host_atoms_displaced_over_1_Å_at_the_start": {}, "rise_in_the_cell's_pressure_on_insertion_GPa": -1.44, "estimated_change_at_a_relaxed_volume_eV": {"solution_energy": 0.07, "barrier": 0.01}, "at_the_top": {"neighbours": {"N": {"count": 2, "shortest_Å": 1.48, "mean_Å": 1.52}, "Ta": {"count": 3, "shortest_Å": 2.27, "mean_Å": 2.42}}, "charge_e": 1.23, "volume_Å³": 5.0, "moment_μB": 0.0, "atoms_near": "N -0.54 1.32 0.40; N -0.68 -1.36 0.34; N 0.77 -0.34 -1.85; Ta 1.36 -1.80 -0.24; Ta 1.54 1.07 1.49; Ta -1.34 -0.30 2.20; Ta 2.50 1.37 -1.17; N -2.98 0.04 1.04; Ta -2.61 1.77 0.10; N 0.10 0.84 3.05; N 0.84 2.40 -1.92; N 3.14 -0.58 -0.61; Ta -0.21 -2.72 2.05; N -2.04 -1.81 -2.16; Ta -1.36 -3.15 -0.62; Ta 0.01 -1.99 -2.92; Ta 0.10 3.51 -0.41; N -2.95 0.97 -1.70"}, "moving_most_across_the_top": "the guest", "at_the_end": {"neighbours": {"N": {"count": 1, "shortest_Å": 1.56, "mean_Å": 1.56}, "Ta": {"count": 5, "shortest_Å": 2.06, "mean_Å": 2.25}}, "charge_e": -0.43, "volume_Å³": 9.0, "moment_μB": 0.0}, "jump_Å": 2.95, "neighbours_left_behind": 6, "other_atoms_that_moved_over_1_Å": [], "band": [[0.0, 0.0], [0.7, 0.24], [0.7, 0.35], [0.9, 0.78], [1.5, 1.54], [1.7, 1.39], [1.8, 1.44], [1.9, 1.4], [2.3, 1.48], [2.7, 1.01], [3.0, 0.69]], "other_bands'_tops_eV": ["1.55", "1.55", "1.78 (unfinished)", "2.17 (unfinished)", "2.27 (unfinished)"], "moved_with_spin": false, "rise_in_the_cell's_pressure_from_start_to_top_GPa": -0.57}}, {"cell": 3, "solution_energy_eV": {"r²SCAN": 0.9, "PBEsol": 0.82, "RPBE": 0.87}, "barrier_eV": {"r²SCAN": 1.01, "PBEsol": 1.04, "RPBE": 0.89}, "top_over_the_element_eV": {"r²SCAN": 1.91, "PBEsol": 1.86, "RPBE": 1.76}, "end_over_start_eV": {"r²SCAN": -1.18, "PBEsol": -1.02, "RPBE": -1.19}, "log10_of_the_hop's_rate_per_s": {"100 °C": {"r²SCAN": -0.8, "PBEsol": -1.1, "RPBE": 0.8, "spread": 1.9}, "400 °C": {"r²SCAN": 5.6, "PBEsol": 5.4, "RPBE": 6.5, "spread": 1.1}}, "in_r²SCAN": {"start's_distance_from_the_void_Å": 0.8, "at_the_start": {"neighbours": {"N": {"count": 1, "shortest_Å": 1.47, "mean_Å": 1.47}, "Ta": {"count": 7, "shortest_Å": 2.38, "mean_Å": 2.53}}, "charge_e": -0.27, "volume_Å³": 9.4, "moment_μB": 0.0, "atoms_near": "N -1.07 0.25 0.98; Ta -1.58 1.65 -0.66; Ta 1.11 1.68 -1.37; Ta 2.15 -1.06 0.45; Ta 0.52 1.76 1.69; Ta -0.47 -0.96 -2.25; Ta -0.06 -0.92 2.52; N -0.55 1.09 -2.42; Ta -2.54 -1.18 0.02; N 0.56 -2.51 1.19; N 2.66 0.42 -0.89; N -0.07 2.94 -0.08; N 1.25 -2.20 -1.62; N -1.73 -2.34 -1.41; Ta -2.64 1.13 2.05; Ta -0.21 -3.48 -0.59"}, "host_atoms_displaced_over_1_Å_at_the_start": {}, "rise_in_the_cell's_pressure_on_insertion_GPa": 1.23, "estimated_change_at_a_relaxed_volume_eV": {"solution_energy": -0.03, "barrier": -0.05}, "at_the_top": {"neighbours": {"N": {"count": 2, "shortest_Å": 1.94, "mean_Å": 1.96}, "Ta": {"count": 5, "shortest_Å": 2.19, "mean_Å": 2.45}}, "charge_e": -0.51, "volume_Å³": 10.5, "moment_μB": 0.0, "atoms_near": "N 1.46 -0.03 -1.28; N -1.90 -0.25 0.47; Ta -0.62 1.70 1.23; Ta 1.36 -1.87 -0.16; Ta 0.25 1.52 -1.78; Ta -0.92 -1.33 1.92; Ta -2.42 1.14 -1.03; N -0.97 2.71 -0.61; N 2.75 -0.59 0.93; N -0.29 -2.92 0.66; Ta 2.65 1.42 0.36; N -1.25 0.63 -2.73; N -0.03 -2.27 -2.28; Ta 2.09 -0.29 2.84; N 2.01 2.69 -1.29"}, "moving_most_across_the_top": "the guest", "at_the_end": {"neighbours": {"Ta": {"count": 6, "shortest_Å": 2.13, "mean_Å": 2.41}}, "charge_e": -1.48, "volume_Å³": 14.2, "moment_μB": 0.0}, "jump_Å": 2.91, "neighbours_left_behind": 5, "other_atoms_that_moved_over_1_Å": ["Ta 1.1"], "band": [[0.0, 0.0], [0.0, 0.42], [0.4, 0.36], [0.7, 0.15], [1.1, 0.97], [1.6, -0.08], [1.9, 0.0], [2.2, 0.18], [2.5, -0.27], [2.8, -0.7], [2.9, -1.17]], "other_bands'_tops_eV": ["1.44", "1.29 (unfinished)", "1.30 (unfinished)", "1.45 (unfinished)", "1.47 (unfinished)"], "moved_with_spin": false, "rise_in_the_cell's_pressure_from_start_to_top_GPa": 0.82}}], "run_times": ["a search for paths on the learned potential PET-MAD-S 1.6 (113 atoms): 5,076 s on 16 vCPUs (AMD EPYC).", "r²SCAN relaxations and elastic bands in our DFT code, for a guest in a void, 15 runs (113 atoms): 39 to 126 s each on one H200.", "searches for saddles and their ends with a learned potential, and not DFT, 10 runs (113 atoms): 62 to 142 s each on one shared H100.", "searches for lower electronic states, and single points in r²SCAN, PBEsol and RPBE, in our DFT code, 9 runs (112 to 113 atoms): 42 to 128 s each on one H100.", "a search for paths on the learned potential PET-MAD-S 1.6, 4 runs (113 atoms): 958 to 2,443 s each on 4 vCPUs (AMD EPYC).", "r²SCAN relaxations and elastic bands in our DFT code, for a guest in a void, 5 runs (113 atoms): 35 to 143 s each on one H100.", "searches for lower electronic states, and single points in r²SCAN, PBEsol and RPBE, in our DFT code, 2 runs (112 to 113 atoms): 43 to 116 s each on one H200.", "r²SCAN relaxation of an element's crystal in our DFT code (12 atoms): 8 s on 8 vCPUs (AMD EPYC).", "PBEsol relaxation of an element's crystal in our DFT code (12 atoms): 7 s on 8 vCPUs (AMD EPYC).", "RPBE relaxation of an element's crystal in our DFT code (12 atoms): 7 s on 8 vCPUs (AMD EPYC)."]}